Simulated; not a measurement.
{"title": "Ligand exchange on a hydrogen-ended face, on Si(100)-(2×1), with one H on each dimer atom: ZrI₄ binds at Si–H and loses I as HI", "sort": "ligand exchange on a hydrogen-ended face", "process": "Steps of this sort occur in a precursor's half-cycle of atomic layer deposition. These molecules and this surface are one of many combinations that were calculated for comparison, and need not be a working process.", "equation": "Si–H* + ZrI₄ → Si–ZrI₃* + HI", "notation": "A star marks what is bound to the surface.", "surface": "Si(100)-(2×1), with one H on each dimer atom", "molecules": ["ZrI₄, zirconium tetraiodide", "HI, hydrogen iodide"], "series": [{"series": "on several surfaces: ZrI₄ binds at X–H and loses I as HI", "what_changes": "the surface", "here": "Si(100)-(2×1), with one H on each dimer atom"}, {"series": "on Si(100)-(2×1), with one H on each dimer atom: MI₄ binds at Si–H and loses I as HI", "what_changes": "the central atom M", "here": "Zr"}, {"series": "on Si(100)-(2×1), with one H on each dimer atom: ZrL₄ binds at Si–H and loses L as HL", "what_changes": "the ligand L", "here": "I"}], "method": {"slab": "The slab was cut from the bulk crystal, with 7 atomic layers and an H-capped back. The lowest 2 layers and their H are held. The cell has r²SCAN+rVV10's own lattice constants. This is the flat monohydride, whereas a wafer that was last cleaned in HF is rougher and richer in H. For this record DFT relaxed all but the 32 held atoms of the slab's 80 (Si₅₆H₂₄), in a periodic cell of 10.87 by 10.87 Å at 90° (1.18 nm²) that is 30 Å high. Any DFT that went into making the slab beforehand, as for its lattice constants, was done in our DFT code, another plane-wave PAW code.", "dft": "Plane-wave PAW DFT in VASP 6.6.1, with a cutoff of 500 eV, a 2×2 mesh of k-points shifted from Γ by 0.5 and 0.5 of a step, Gaussian smearing of 0.01 eV and a dipole correction. Each gas is one molecule in a box, at the same cutoff. The PAW datasets are VASP's H_GW, I, Si and Zr_sv_GW, whose projectors are applied in real space on slabs. Structures were converged on r²SCAN+rVV10's own forces, to 0.03 eV/Å unless a doubt says otherwise, by our optimiser, in which a learned potential only chooses the next point. Each energy is then a single point from a fresh start, with its total moment held at a whole number. Where a closed shell on a slab had orbitals that polarise easily, or a narrow gap, a start with opposed moments was tried too, and a triplet if that won, if the gap was narrow or, in r²SCAN+rVV10, if one atom had filled and empty levels close together. A molecule with a small gap was tried at other total moments. Other methods began from r²SCAN+rVV10's moments, and on a slab kept an open shell's total. The lowest state is given, and that search can miss a lower one. The values in HSE06-D3(BJ), rev-vdW-DF2 and RPBE are such single points on r²SCAN+rVV10's structures, and not those methods' own minima or saddles. RPBE has no dispersion term, so can put a state that dispersion binds, as it does a large adsorbed molecule, far too high. Short launches in RPBE start each run, seed its spins, and print the charges of r²SCAN+rVV10's orbitals, which they then hold still. Their energies and forces, of which VASP can warn, aren't used.", "search": "Paths were searched with the potential PET-MAD (PET-MAD-S 1.6, learned from r²SCAN without spin), with D3(BJ) added. From 2 choices of reacting atoms it relaxed 192 poses with the bonds half made, tried to climb from 4 of them to saddles, and drove the bonds from 20 other starts, and found 18 paths, repeats included. A second learned potential made 119 further searches for saddles and relaxed 200 poses of the adsorbed gas. 5 of the lowest paths were then tried in DFT. The record gives one that runs downhill from the gas if there is one, and otherwise the lowest, preferring those without side reactions. Each saddle has a negative curvature in DFT, and was followed down on both sides. A lower path, or another reaction altogether, may exist. Any barrier between the gas and the path's start wasn't searched for in DFT.", "clusters": "A value “on a cluster” is the slab's in HSE06-D3(BJ), plus the named method's less HSE06-D3(BJ)'s on H14I4Si9Zr, which is cut from each structure around the reacting atoms, with H on its 12 cut bonds. A gas is its own cluster. Those runs are PySCF's, all-electron and scalar-relativistic (X2C), with density fitting and no counterpoise correction. The functionals are in x2c-TZVPPall with added diffuse functions, and the VV10 and rVV10 terms are evaluated on densities that were converged without them. Whatever the cluster leaves out, such as most of a molecule's binding by dispersion, stays the hybrid's. As a test of the cut, the change from r²SCAN+rVV10 to HSE06-D3(BJ) in the barrier differs by 0.13 eV between cluster and slab, or 8% of that value. In six other cases, ωB97M-V's values on a cluster lay a mean 0.07 eV (6%) from its values on the whole slab in our DFT code, mostly binding more, and 0.19 eV (25%) for one adsorption.", "zero_point_terms": "They are harmonic, from the vibrations of 11 atoms at and around the reacting bonds, with all the others held. Each is for r²SCAN+rVV10's own states, and needn't suit a method whose value is between others. DFT's are from central differences of 0.03 Å, which soften the turning of an X–H, so that a free H₂'s or HF's reads up to about 200i cm⁻¹. "}, "known_errors": ["This sort of step hasn't been checked against measurements. Where 17 of our saddles' energies from the gas were set against experiments, mostly for small molecules on silicon and metals, r²SCAN+rVV10 was off by 0.38 eV on average (70% of their mean size), and too low in 16. On the same structures the error was 0.30 eV (55%) in rev-vdW-DF2, 0.28 eV (51%) in RPBE. These checks, and any counts of repeated searches, are from calculations in our DFT code, another code. On our DFT code's structures for 81 cases, VASP's barriers and energies differed from that code's by a mean 0.016 eV in r²SCAN+rVV10 (1.4% of their mean size), by 0.009 eV or less in HSE06-D3(BJ) and RPBE (under 1%), and by 0.031 eV in rev-vdW-DF2 (3%). In the 38 quickest of 64 cases that were repeated whole, r²SCAN+rVV10's values differed by a median 0.013 eV (1%). But three of those searches ended with another path or site, and had values up to fourfold, or 1.5 eV, apart.", "In 97 random steps of this kind, searched with one potential, a second search with twice the tries found a path more than 0.1 eV lower, or one with no barrier, in 16, where barriers averaged 0.9 eV. Three slower ones hadn't ended, and neither search can find a mechanism that wasn't among its routes.", "In our DFT code, a finer k-mesh moved barriers and reaction energies by under 0.01 eV on average (under 1%), and by 0.17 eV at most.", "Energies are electronic ones, extrapolated to no smearing, with no zero-point, thermal or entropy terms and no spin–orbit coupling. They hold for this slab and coverage, and the slab's size wasn't varied for this case."], "reacting_bonds": {"site_and_mechanism": "at a SiH bonded to three Si, with that group's own hydrogen", "bonds_to_form": ["H79–I82", "Zr81–Si55"], "bonds_to_break": ["Si55–H79"], "bonds_free_to_break_or_stay": ["Zr81–I82"]}, "outcome": "One saddle was found on the path. The path's largest rise is from the path's start to the products apart.", "values": [{"quantity": "barrier", "definition": "The energy of the saddle less that of the path's start.", "eV": {"r²SCAN+rVV10": 1.68, "HSE06-D3(BJ)": 1.49, "rev-vdW-DF2": 1.52, "RPBE": 2.12, "ωB97M-V on a cluster": 1.91}, "agreement": "The slab's 3 methods with dispersion span 0.19 eV, or 11% of r²SCAN+rVV10's value.", "zero_point_term_to_add_eV": {"r²SCAN+rVV10": -0.1}}, {"quantity": "saddle's energy from the gas", "definition": "The energy of the saddle less that of the reactants apart. It's negative where the saddle lies below the gas's level.", "eV": {"r²SCAN+rVV10": 1.21, "HSE06-D3(BJ)": 0.66, "rev-vdW-DF2": 1.0, "RPBE": 2.47, "ωB97M-V on a cluster": 1.19}, "agreement": "The slab's 3 methods with dispersion agree on the sign, and span 0.55 eV, or 45% of r²SCAN+rVV10's value. RPBE, without dispersion, has the same sign as r²SCAN+rVV10.", "zero_point_term_to_add_eV": {"r²SCAN+rVV10": -0.09}}, {"quantity": "reverse barrier", "definition": "The energy of the saddle less that of the path's end.", "eV": {"r²SCAN+rVV10": 0.04, "HSE06-D3(BJ)": 0.09, "rev-vdW-DF2": 0.02, "RPBE": 0.09, "ωB97M-V on a cluster": 0.3}, "agreement": "The slab's 3 methods with dispersion span 0.07 eV.", "zero_point_term_to_add_eV": {"r²SCAN+rVV10": -0.04}}, {"quantity": "largest rise", "definition": "Each method's own largest rise from one state to a later one, between the reactants and the products, among the states that it calculated. In r²SCAN+rVV10 it's from the path's start to the products apart.", "eV": {"r²SCAN+rVV10": 1.71, "HSE06-D3(BJ)": 1.66, "rev-vdW-DF2": 1.65, "RPBE": 2.47, "ωB97M-V on a cluster": 1.91}, "agreement": "The slab's 3 methods with dispersion span 0.06 eV, or 4% of r²SCAN+rVV10's value.", "zero_point_term_to_add_eV": {"r²SCAN+rVV10": -0.09}}, {"quantity": "adsorption energy", "definition": "The energy of the path's start less that of the reactants apart. It's negative where the gas binds, before it reacts. Only places near the reacting sites were searched.", "eV": {"r²SCAN+rVV10": -0.47, "HSE06-D3(BJ)": -0.83, "rev-vdW-DF2": -0.52, "RPBE": 0.36, "ωB97M-V on a cluster": -0.72}, "agreement": "The slab's 3 methods with dispersion agree on the sign, and span 0.36 eV, or 77% of r²SCAN+rVV10's value. RPBE, without dispersion, has the opposite sign to r²SCAN+rVV10.", "zero_point_term_to_add_eV": {"r²SCAN+rVV10": 0.01}}, {"quantity": "reaction energy", "definition": "The energy of the products apart less that of the reactants apart. It's negative where the step releases energy. The surface after was relaxed from this path's end, and may not be in its lowest form.", "eV": {"r²SCAN+rVV10": 1.24, "HSE06-D3(BJ)": 0.83, "rev-vdW-DF2": 1.12, "RPBE": 1.83, "ωB97M-V on a cluster": 1.01}, "agreement": "The slab's 3 methods with dispersion agree on the sign, and span 0.41 eV, or 33% of r²SCAN+rVV10's value. RPBE, without dispersion, has the same sign as r²SCAN+rVV10.", "zero_point_term_to_add_eV": {"r²SCAN+rVV10": -0.08}}, {"quantity": "reaction energy before anything leaves", "definition": "The energy of the path's end less that of the reactants apart.", "eV": {"r²SCAN+rVV10": 1.16, "HSE06-D3(BJ)": 0.57, "rev-vdW-DF2": 0.97, "RPBE": 2.38, "ωB97M-V on a cluster": 0.89}, "agreement": "The slab's 3 methods with dispersion agree on the sign, and span 0.59 eV, or 51% of r²SCAN+rVV10's value. RPBE, without dispersion, has the same sign as r²SCAN+rVV10.", "zero_point_term_to_add_eV": {"r²SCAN+rVV10": -0.05}}, {"quantity": "desorption energy of what leaves", "definition": "The energy of the products apart less that of the path's end. It includes the surface's relaxation afterwards, and no barrier to it was searched for.", "eV": {"r²SCAN+rVV10": 0.08, "HSE06-D3(BJ)": 0.26, "rev-vdW-DF2": 0.15, "RPBE": -0.55, "ωB97M-V on a cluster": 0.12}, "agreement": "The slab's 3 methods with dispersion agree on the sign, and span 0.18 eV. RPBE, without dispersion, has the opposite sign to r²SCAN+rVV10.", "zero_point_term_to_add_eV": {"r²SCAN+rVV10": -0.03}}], "rate_constants": {"about": "log₁₀ of rates in s⁻¹ over one saddle at one site, by harmonic transition-state theory. Each takes its method's energies, and r²SCAN+rVV10's quantum vibrations of the atoms that the zero-point terms cover, with those under 50 cm⁻¹ raised to that. The spread is that of the methods with dispersion. It isn't the whole error, since tunnelling, other paths, anharmonic motion and the other atoms' entropy are left out. None is given where a barrier is too low for the theory, or from a molecule that the method binds by under 3kT. They haven't been checked against measurements, and aren't rates of growth or etching.", "tables": [{"of": "From the gas over the saddle. It's for a free site and an ideal gas at 1 Torr, and holds while adsorbed molecules mostly desorb again. None is given where they would mostly fill the site.", "rates": [{"celsius": 100, "log10_per_second": {"r²SCAN+rVV10": -16.3, "HSE06-D3(BJ)": -9.0, "rev-vdW-DF2": -13.5, "RPBE": -33.4, "ωB97M-V on a cluster": -16.1}, "spread_in_decades": 7.3}, {"celsius": 200, "log10_per_second": {"r²SCAN+rVV10": -12.9, "HSE06-D3(BJ)": -7.2, "rev-vdW-DF2": -10.7, "RPBE": -26.4, "ωB97M-V on a cluster": -12.8}, "spread_in_decades": 5.7}, {"celsius": 300, "log10_per_second": {"r²SCAN+rVV10": -10.7, "HSE06-D3(BJ)": -5.9, "rev-vdW-DF2": -8.9, "RPBE": -21.8, "ωB97M-V on a cluster": -10.5}, "spread_in_decades": 4.8}, {"celsius": 400, "log10_per_second": {"r²SCAN+rVV10": -9.1, "HSE06-D3(BJ)": -5.0, "rev-vdW-DF2": -7.5, "RPBE": -18.5, "ωB97M-V on a cluster": -9.0}, "spread_in_decades": 4.1}]}, {"of": "From the path's start over the saddle. The molecule can desorb instead, so this doesn't rank gases by how readily they react.", "rates": [{"celsius": 100, "log10_per_second": {"r²SCAN+rVV10": -9.0, "HSE06-D3(BJ)": -6.5, "rev-vdW-DF2": -6.9, "RPBE": null, "ωB97M-V on a cluster": -12.1}, "spread_in_decades": 5.6}, {"celsius": 200, "log10_per_second": {"r²SCAN+rVV10": -4.5, "HSE06-D3(BJ)": -2.5, "rev-vdW-DF2": -2.8, "RPBE": null, "ωB97M-V on a cluster": -6.9}, "spread_in_decades": 4.4}, {"celsius": 300, "log10_per_second": {"r²SCAN+rVV10": -1.5, "HSE06-D3(BJ)": 0.1, "rev-vdW-DF2": -0.2, "RPBE": null, "ωB97M-V on a cluster": -3.5}, "spread_in_decades": 3.6}, {"celsius": 400, "log10_per_second": {"r²SCAN+rVV10": 0.6, "HSE06-D3(BJ)": 2.0, "rev-vdW-DF2": 1.7, "RPBE": null, "ωB97M-V on a cluster": -1.2}, "spread_in_decades": 3.2}]}, {"of": "Backwards from the path's end over the saddle. The molecule can desorb instead, so this doesn't rank gases by how readily they react.", "rates": [{"celsius": 100, "log10_per_second": {"r²SCAN+rVV10": null, "HSE06-D3(BJ)": 11.2, "rev-vdW-DF2": null, "RPBE": null, "ωB97M-V on a cluster": null}}, {"celsius": 200, "log10_per_second": {"r²SCAN+rVV10": null, "HSE06-D3(BJ)": 11.3, "rev-vdW-DF2": null, "RPBE": null, "ωB97M-V on a cluster": null}}, {"celsius": 300, "log10_per_second": {"r²SCAN+rVV10": null, "HSE06-D3(BJ)": 11.4, "rev-vdW-DF2": null, "RPBE": null, "ωB97M-V on a cluster": null}}, {"celsius": 400, "log10_per_second": {"r²SCAN+rVV10": null, "HSE06-D3(BJ)": 11.5, "rev-vdW-DF2": null, "RPBE": null, "ωB97M-V on a cluster": null}}]}]}, "notes": ["A separate search over sites and conformers found no product of this equation alone that lies more than 0.05 eV below this path's.", "HSE06-D3(BJ)'s exact exchange is on VASP's coarser grid (PRECFOCK = Fast). "], "states": {"about": "All of these are r²SCAN+rVV10's, unless a key names another method. An atom's number is its place in the cell, and a bonded neighbour is any atom within about 1.3 times the sum of the covalent radii, which at a saddle can be a mere contact. Energies count from the surface before the step, with any arriving gas far away. An imaginary wavenumber is from DFT's curvature along a direction that the optimiser's model gave, so its size is roughly a lower limit. Stiff vibrations are the harmonic ones above 1300 cm⁻¹, of the atoms around the reacting bonds alone. A slab's gap and edges are those of the whole thin slab at its k-points, surface states and underside included, so they aren't the material's own. Those points omit Γ, so they can overstate even the slab's gap, and serve only to compare states. Where a molecule has no bound empty level, its LUMO is a state of its box. The dipole is the whole cell's, and is positive where its positive end is on top. Bader's charges are left out where their basins were doubtful, and on a slab with covalent bonds between like atoms, where their signs can mislead. Hirshfeld's are on another scale, and are usually several times smaller. ", "in_order": [{"state": "the surface before the step", "is": "a minimum", "lengths_Å": {"Si55–H79": 1.49}, "stiff_vibrations_per_cm": [2152, 2159], "bonded_neighbours_Å": {"Si55": "H79 1.49, Si47 2.35, Si42 2.36, Si54 2.41", "H79": "Si55 1.49"}, "hirshfeld_charges_e": {"Si55": 0.07, "H79": -0.07}, "gap_eV": {"r²SCAN+rVV10": 1.69, "HSE06-D3(BJ)": 2.12}, "band_edges_from_the_vacuum_eV": {"r²SCAN+rVV10": {"highest_filled": -5.26, "lowest_empty": -3.56}, "HSE06-D3(BJ)": {"highest_filled": -5.5, "lowest_empty": -3.38}}, "dipole_e_Å": 0.04}, {"state": "the arriving gas", "is": "a molecule of ZrI₄", "lengths_Å": {"Zr81–I82": 2.69}, "bonded_neighbours_Å": {"Zr81": "I84 2.69, I83 2.69, I82 2.69, I85 2.69", "I82": "Zr81 2.69"}, "hirshfeld_charges_e": {"I82": -0.16}, "homo_lumo_gap_eV": {"r²SCAN+rVV10": 3.51, "HSE06-D3(BJ)": 4.13}}, {"state": "the path's start", "is": "a minimum", "energy_eV": -0.47, "lengths_Å": {"H79–I82": 3.35, "Zr81–Si55": 4.48, "Si55–H79": 1.5, "Zr81–I82": 2.69}, "stiff_vibrations_per_cm": [2119, 2166], "bonded_neighbours_Å": {"Si55": "H79 1.50, Si42 2.35, Si47 2.36, Si54 2.41", "H79": "Si55 1.50", "Zr81": "I83 2.68, I84 2.69, I82 2.69, I85 2.69", "I82": "Zr81 2.69"}, "hirshfeld_charges_e": {"Si55": 0.06, "H79": -0.1, "I82": -0.1}, "gap_eV": {"r²SCAN+rVV10": 1.64, "HSE06-D3(BJ)": 2.11}, "dipole_e_Å": 0.01}, {"state": "the saddle", "is": "a saddle", "energy_eV": 1.21, "lengths_Å": {"H79–I82": 1.84, "Zr81–Si55": 2.8, "Si55–H79": 1.91, "Zr81–I82": 3.94}, "angles_deg": {"Si55–H79–I82": 157, "Zr81–I82–H79": 32, "H79–Si55–Zr81": 63, "I82–Zr81–Si55": 63}, "stiff_vibrations_per_cm": [1927], "bonded_neighbours_Å": {"Si55": "Si47 2.37, Si42 2.37, Si54 2.41, Zr81 2.80", "H79": "I82 1.84", "Zr81": "H78 2.26, I84 2.68, I83 2.71, I85 2.74, Si55 2.80, Si54 3.10", "I82": "H79 1.84"}, "hirshfeld_charges_e": {"Si55": -0.09, "H79": -0.05, "I82": -0.05}, "gap_eV": {"r²SCAN+rVV10": 1.37, "HSE06-D3(BJ)": 1.8}, "dipole_e_Å": -0.32, "other_bonds_since_the_reactants": "Si54–Zr81 and H78–Zr81 formed"}, {"state": "the path's end", "is": "a minimum", "energy_eV": 1.16, "lengths_Å": {"H79–I82": 1.65, "Zr81–Si55": 2.76, "Si55–H79": 2.56, "Zr81–I82": 4.46}, "stiff_vibrations_per_cm": [1903, 1912], "bonded_neighbours_Å": {"Si55": "Si47 2.38, Si42 2.39, Si54 2.41, Zr81 2.76", "H79": "I82 1.65", "Zr81": "H78 2.24, I84 2.68, I83 2.70, I85 2.74, Si55 2.76, Si54 3.06", "I82": "H79 1.65"}, "hirshfeld_charges_e": {"Si55": -0.13, "H79": -0.01, "I82": 0.03}, "gap_eV": {"r²SCAN+rVV10": 1.37, "HSE06-D3(BJ)": 1.82}, "dipole_e_Å": -0.24, "other_bonds_since_the_reactants": "Si54–Zr81 and H78–Zr81 formed"}, {"state": "the surface after the step", "is": "a minimum", "lengths_Å": {"Zr81–Si55": 2.67}, "stiff_vibrations_per_cm": [2059], "bonded_neighbours_Å": {"Si55": "Si47 2.36, Si42 2.36, Si54 2.42, Zr81 2.67", "Zr81": "Si55 2.67, I83 2.69, I84 2.70, I85 2.70"}, "hirshfeld_charges_e": {"Si55": -0.15}, "gap_eV": {"r²SCAN+rVV10": 1.51, "HSE06-D3(BJ)": 1.97}, "band_edges_from_the_vacuum_eV": {"r²SCAN+rVV10": {"highest_filled": -5.49, "lowest_empty": -3.99}, "HSE06-D3(BJ)": {"highest_filled": -5.76, "lowest_empty": -3.79}}, "dipole_e_Å": -0.11}, {"state": "the leaving gas", "is": "a molecule of HI", "lengths_Å": {"H79–I82": 1.61}, "stiff_vibrations_per_cm": [2342], "bonded_neighbours_Å": {"H79": "I82 1.61", "I82": "H79 1.61"}, "hirshfeld_charges_e": {"H79": 0.04, "I82": -0.04}, "homo_lumo_gap_eV": {"r²SCAN+rVV10": 5.61, "HSE06-D3(BJ)": 6.2}}]}, "structures": {"about": "Positions in Å of the reacting groups and the atoms that hold them, with the vacuum along +z. The slab is periodic in its plane, so two bonded atoms may be printed a cell apart. The minima and saddles are r²SCAN+rVV10's.", "the path's start": "Si42 6.87 9.43 13.74; Si47 9.59 12.15 13.73; Si54 10.39 8.65 14.93; Si55 8.68 10.34 14.93; H78 10.80 8.28 16.32; H79 8.31 10.71 16.34; Zr81 7.62 10.35 19.28; I82 5.39 11.02 17.94; I83 6.98 10.30 21.89; I84 8.38 7.86 18.61; I85 9.63 12.13 19.00", "the saddle": "Si42 6.87 9.41 13.74; Si47 9.59 12.17 13.75; Si54 10.32 8.68 14.82; Si55 8.64 10.39 14.98; H78 10.56 8.30 16.28; H79 7.39 10.67 16.40; Zr81 9.52 9.82 17.58; I82 5.75 10.90 17.19; I83 9.22 12.25 18.74; I84 8.13 7.82 18.70; I85 12.08 9.39 18.46", "the path's end": "Si42 6.89 9.42 13.78; Si47 9.58 12.14 13.75; Si54 10.32 8.68 14.80; Si55 8.65 10.39 15.06; H78 10.63 8.29 16.26; H79 6.79 10.75 16.79; Zr81 9.64 9.80 17.57; I82 5.31 10.84 17.51; I83 9.09 12.19 18.72; I84 8.11 7.89 18.63; I85 12.19 9.39 18.48"}, "run_times": ["search for the step's paths with the learned potential PET-MAD and D3(BJ) (85 atoms): 2,153 s on 16 vCPUs (Intel Xeon).", "first guesses at the step's saddles with the learned potential PET-MAD and D3(BJ) (85 atoms): 110 s on 16 vCPUs (Intel Xeon).", "searches for saddles and their ends with a learned potential, and not DFT, 3 runs (85 atoms): 5 to 87 s each on one shared H100.", "relaxations with a learned potential, and not DFT, 2 runs (83 to 85 atoms): 17 to 21 s each on one shared H100.", "checks of the proposed structures with the learned potential PET-MAD and D3(BJ), 2 runs (85 atoms): 31 to 55 s each on 8 vCPUs (AMD EPYC, Intel Xeon).", "search for the lowest product with the learned potential PET-MAD and D3(BJ) (85 atoms): 137 s on 16 vCPUs (Intel Xeon).", "single points of a molecule or a capped cluster in HSE06-D3(BJ), ωB97M-V, r²SCAN+rVV10, in a triple-zeta basis, in PySCF, 3 runs (2 to 23 atoms): 9 to 199 s each on 8 vCPUs (Intel Xeon).", "single points of a molecule or a capped cluster in HSE06-D3(BJ), ωB97M-V, r²SCAN+rVV10, in a triple-zeta basis, in PySCF, 3 runs (28 atoms): 436 to 875 s each on 32 vCPUs (AMD EPYC, Intel Xeon).", "single points of a molecule or a capped cluster in HSE06-D3(BJ), ωB97M-V, r²SCAN+rVV10, in a triple-zeta basis, in PySCF (26 atoms): 482 s on 16 vCPUs (AMD EPYC)."]}